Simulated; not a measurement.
{"formula": "Cs2CrAs2", "space_group": "Ibam", "property": "magnetocrystalline anisotropy and orbital moments", "method": {"name": "r²SCAN with spin–orbit coupling, in the projected form, by second variation, summed by tetrahedra", "program": "dft", "known_error": "On 20 ferromagnetic metals in our tests, given their measured structures and orders, it had the measured easy direction for 16 and the anisotropy constant within a factor of two for 10, but another order can reverse its sign. r²SCAN has no unique form for spins that can tilt. On 60 random magnets with small cells, in the DFT code but with smearing, older PAW data and coarser k-meshes, the spin–orbit part in its multicollinear form, which we trust less, differed from the projected form's by a median of 21%, and had the other sign for 6. In the projected form, second variation came within 10% of self-consistent runs for 56 of the 58 of those that had both."}, "notes": ["The anisotropy is for 0 K, and includes the dipolar energy. We haven't tested the orbital moments against measurements.", "The remaining notes are on the crystal's structure and ground state.", "r²SCAN puts the magnetic metals Cr, Fe and Co too low in energy beside many of their compounds, so one that has been made can seem unstable, most of all where that element is among its competing phases.", "r²SCAN+rVV10 can give a metal moments that are too large, or that the real one lacks, and can choose the wrong order."], "caution": "The crystal's structure or ground state is in some doubt; see the notes after the results.", "structure": {"cell": {"a": 7.637, "b": 14.261, "c": 6.478}, "sites": [["Cs", "8j", 0.1505, 0.3466, 0], ["Cr", "4a", 0, 0, 0.25], ["As", "8j", 0.1647, 0.0888, 0]], "relaxed_in": "r²SCAN+rVV10", "starting_structure": "a calculated one from the Open Quantum Materials Database"}, "values": {"anisotropy_constant_MJ_per_m3": 0.13, "anisotropy_energy_meV_per_magnetic_atom": 0.14, "easy_axis": "c", "direction_is_clear_of_the_k_point_error": true, "spin_magnetisation_T": 0.13, "orbital_moments_μB": {"spins along c": {"Cr": -0.032, "As": 0.012}, "spins along b": {"Cr": -0.012, "As": 0.014}}}, "ground_state": {"method": "r²SCAN+rVV10", "program": "dft", "energy_above_hull_meV_per_atom": 20, "magnetic_order": "ferromagnetic", "kind_of_order_is_decided_in_this_method": false}, "notes_on_the_results": {"notes": ["Spin–orbit coupling is added to the collinear state by second variation. In r²SCAN the spin moments within atomic spheres are Cr 2.64, As −0.23 μB.", "The easiest direction is c. Spins along b cost 0.141 meV per magnetic atom more, and along a, the hardest, 0.143. The barrier between the first two is K = 0.129 MJ/m³, to within about 0.012 from the k-points and how they are summed.", "In meV per magnetic atom, the energy along b less that along c is made of +0.085 from spin–orbit coupling in second variation with smearing, +0.023 from removing the smearing and +0.033 from the dipolar fields between the atoms (without a sample's shape). Half the change in each element's spin–orbit energy is Cs +0.069, Cr +0.114, As −0.104. That splits what two elements cause together equally between them, and would add up to the first part if second order were exact.", "Orbital moments are means over a site's atoms, projected on orthogonalised (Löwdin) atomic orbitals, in second variation, and positive where parallel to the atom's spin.", "The anisotropy field 2|K|/M would be 2.44 T and the hardness 3.04, but no field, magnetic hardness or energy product is given as a value where μ₀M is under 0.2 T.", "The dipolar part is summed over the spin density of the run without spin–orbit coupling. It leaves out each atom's field on itself, taking an atom to be all the points that lie nearest to it. With touching spheres as the atoms, it would be +0.027 meV per magnetic atom, in place of +0.033.", "In its projected form, r²SCAN sees the spin density only along the direction that is being tested, so a tilt of the spins away from that direction has no exchange field.", "The finest k-mesh has 1,080 points. The directions' energies are summed on it by tetrahedra, which have no smearing but converge more slowly with the k-mesh. The density, the spin and orbital moments and the elements' shares have a Gaussian smearing of 0.1 eV. The PAW data and the cutoff, of 528 eV, are the defaults of the DFT code.", "The remaining notes are on the crystal's structure and ground state.", "The magnetic order is undecided, since the lowest states are too close to rank with confidence."]}, "run_times": {"this_property": ["r²SCAN single point (10 atoms, 135 k-points, spin-polarised): 24 s on 8 vCPUs (Intel Xeon).", "NumPy and SciPy, dipolar sum over the spin density: 6 s on 8 vCPUs (Intel Xeon).", "r²SCAN single point with force-theorem magnetic anisotropy, continued from the converged state (10 atoms, 135 k-points, 1,080-point k-mesh for the non-self-consistent bands, spin-polarised): 3.4 min on 8 vCPUs (Intel Xeon).", "Together these used 31 vCPU-minutes."]}}